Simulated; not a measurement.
{"formula": "RbKUBr6", "space_group": "P-31c", "property": "Bader charges", "method": {"name": "r²SCAN+U (U = 1 eV on uranium), with Bader's analysis of the density", "program": "our DFT code", "known_error": "In our tests on over 100 crystals, our DFT code's and VASP's mean charges of an element differed by 0.01 e in the median, and by about 0.3 e at most, in perchlorates, where our DFT code's match a calculation with all the electrons."}, "notes": ["A Bader charge is not an oxidation state: in a salt it's usually smaller, and in an alloy it also counts how the atoms share the space.", "Our own script averages the atoms' charges, and gives any maximum of the density on a bond between two like atoms of a non-metal or metalloid to those atoms.", "The values leave out spin–orbit coupling.", "The remaining notes are on the crystal's structure and ground state.", "The ground state's moments on uranium are the spins alone, without the orbital moments that spin–orbit coupling brings. The real moments on uranium, and their order, may be quite different, or they may vanish.", "In our tests on UO₂, CeO₂ and CeF₃, the gap in r²SCAN+U was about 1 to 3 eV too narrow (against the measured gaps in Chen and Kaltsoyannis, J. Phys. Chem. C 126, 11426, 2022; Lukens et al., Chemical Science, 2023; and Itoh et al., Journal of Luminescence, 2009).", "With spin–orbit coupling a gap in r²SCAN+U is usually too narrow, so it needn't be nearer the real one than the gap without.", "r²SCAN+U can choose the wrong magnetic order, or give one to a crystal that really has none."], "caution": "The crystal's structure or ground state is in some doubt; see the notes after the results.", "values": {"mean_charges_e": {"Rb": 0.88, "K": 0.86, "U": 2.28, "Br": -0.67}, "mean_basin_volumes_Å3": {"Rb": 30.6, "K": 22.8, "U": 20.2, "Br": 45.0}}, "structure": {"cell": {"a": 8.057, "c": 13.664}, "sites": [["Rb", "2b", 0, 0, 0], ["K", "2c", "1/3", "2/3", 0.25], ["U", "2d", "2/3", "1/3", 0.25], ["Br", "12i", 0.0465, 0.3891, 0.6309]], "relaxed_in": "r²SCAN+U (U = 1 eV on uranium)", "starting_structure": "a calculated one from the Alexandria database"}, "ground_state": {"method": "r²SCAN+U", "program": "our DFT code", "energy_above_hull_meV_per_atom": 27, "magnetic_order": "ferromagnetic", "kind_of_order_is_decided_in_this_method": false}, "notes_on_the_results": {"notes": ["The basins leave out 11% of the cell, where the density is under 0.001 electrons per bohr³.", "The remaining notes are on the crystal's structure and ground state.", "The magnetic order is undecided, since the lowest states are too close to rank with confidence. The spins lie 8.1 Å or more apart and hardly couple, so they would be paramagnetic at all but the lowest temperatures."]}, "run_times": {"this_property": ["Our DFT code, r²SCAN+U single point with Bader charges (18 atoms, 75 k-points, spin-polarised): 41 s on 16 vCPUs (Intel Xeon)."]}}